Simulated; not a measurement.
{"formula": "Sr2Ni3CuSi2", "space_group": "P3m1", "property": "surface energy and work function", "of": {"face": "(0 0 0 1)", "terminations": ["Sr, with Ni at 2.22 Å beneath it as cut", "Cu, with Si at 0.50 Å beneath it as cut"]}, "method": {"name": "r²SCAN on a slab", "program": "dft", "known_error": "In our r²SCAN tests, work functions were 0.2 eV too low on average and up to 0.7 (37 faces of 16 crystals), and five elements' mean surface energies within 21% of measurement; compounds' are untested."}, "notes": ["The slab has no spin, so any moment that Ni would take up at the face is left out.", "The surface stress is rough: in our test on one face of a metal, it went from 0.8 to 1.9 N/m with the mesh and the thickness.", "The slab's two sides differ, so its energy and stress are their means, and any pair of numbers is in the order of the terminations.", "The slab is bare and stoichiometric. A learned potential (PET-OMat) chose its cut and starting positions, from which r²SCAN relaxed it, with its middle held. A reconstruction may have been missed, and no other thickness was tried."], "values": {"mean_surface_energy_J_per_m2": 1.0, "work_function_eV": [3.28, 4.84], "mean_tensile_surface_stress_averaged_over_directions_N_per_m": 0.4, "outer_atoms_move_out_from_slab_middle_A": [{"Sr": -0.08}, {"Cu": -0.06}]}, "structure": {"cell": {"a": 4.034, "c": 10.536}, "sites": [["Sr", "1a", 0, 0, 0], ["Sr", "1b", "1/3", "2/3", 0.4933], ["Ni", "1a", 0, 0, 0.2774], ["Ni", "1a", 0, 0, 0.716], ["Ni", "1b", "1/3", "2/3", 0.211], ["Cu", "1b", "1/3", "2/3", 0.782], ["Si", "1c", "2/3", "1/3", 0.2446], ["Si", "1c", "2/3", "1/3", 0.7347]], "relaxed_in": "r²SCAN", "starting_structure": "a calculated one from the Open Quantum Materials Database", "slab": {"atoms": 8, "thickness_A": 10.5, "surface_cell": {"a": 4.03, "b": 4.03, "gamma": 120.0}}}, "ground_state": {"method": "r²SCAN", "program": "dft", "energy_above_hull_meV_per_atom": 8, "magnetic_order": "none"}, "notes_on_the_results": {"notes": ["The cut breaks 21.3 Sr–Cu (3.27 Å) and 7.1 Sr–Ni (2.99 Å) bonds per nm², besides 21.3 Sr–Si (3.64 Å) contacts, for the two new faces together.", "Another cut of this face gives 1.06 J/m², as the mean of its two sides."]}, "run_times": {"this_property": ["The learned potential PET-OMat, first guess at the structure, which DFT may not use (8 atoms): 9 s on 4 vCPUs (AMD EPYC).", "The learned potential PET-OMat, screening and relaxations of candidate slabs, 3 runs (at most 112 atoms): from 51 s (1 face) to 3.9 min (14 faces) on 16 vCPUs, summing to 5.7 min.", "r²SCAN relaxation in a fixed cell (8 atoms, 81 k-points, cell with vacuum, 4 steps): 26 s on 4 vCPUs (Intel Xeon).", "r²SCAN relaxation in a fixed cell, 6 runs (cell with vacuum): from 27 s (16 atoms, 54 k-points, 4 steps) to 3.4 min (64 atoms, 20 k-points, 5 steps) on 16 vCPUs (AMD EPYC), summing to 10 min.", "r²SCAN single point (8 atoms, 196 k-points, cell with vacuum): 28 s on 4 vCPUs (Intel Xeon).", "r²SCAN single point, 13 runs: from 11 s (8 atoms, 1,372 k-points) to 5.8 min (64 atoms, 35 k-points, cell with vacuum) on 16 vCPUs (AMD EPYC), summing to 21 min.", "Together these used 9.8 vCPU-hours.", "These runs were for 7 cuts of its faces together."]}}